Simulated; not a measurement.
{"formula": "C10H18Cl3EuN2O5", "space_group": "P-1", "property": "electric field gradients and quadrupole couplings", "method": {"name": "r²SCAN+rVV10", "program": "dft", "known_error": "In our tests on 74 crystals, none a known magnet or with a U, 83 quadrupole couplings lay typically 10% from the measured ones, but small ones can be far off, and in four salts with nearly degenerate d orbitals Fe's Mössbauer splittings were mostly 1.6 to 3 times too large."}, "notes": ["The gradients are for atoms at rest. Vzz is the tensor's principal value of largest size. A coupling is the size of eQVzz/h, for the isotope's tabulated quadrupole moment Q (Stone, IAEA, INDC(NDS)-0833, 2021). A site's number counts its element's sites in the structure's order.", "Spin–orbit coupling is left out, which can move the gradients at and beside Eu. In our tests it moved some heavy elements' by next to nothing, and Bi's in Bi₂Se₃ by over half.", "The gradients are those of the magnetic state, whose order, uneven filling of the orbitals or slight distortion can give a site a gradient or an asymmetry that the structure's symmetry forbids. Where it makes a site's atoms differ, the largest is given. An NQR line leaves out the hyperfine field of that order, which would split it.", "Our tests had no ²H, and no ¹⁴N in a molecule. Where water or a CH₃, NH₃ or NH₄ group turns, a measured coupling is an average, and can be far smaller.", "The remaining notes are on the crystal's structure and ground state.", "r²SCAN puts Eu's filled 4f levels too high, which narrows the gap of a compound of divalent Eu or closes it, and its volume can be 5% too small. It also binds trivalent Eu too weakly, by about 0.6 eV for each Eu atom beyond its usual error, in our test against measurement.", "Beside the open 4f shell of trivalent Ce, Eu or Yb, the gap in r²SCAN+rVV10 usually opens at the 4f levels, and was 4 to 8 times too narrow in our tests on five oxides.", "r²SCAN+rVV10 can choose the wrong magnetic order, or give one to a crystal that really has none."], "caution": "Some of these results are doubtful; see the notes after them.", "values": {"sites": {"N1": {"Vzz_1e21_V_per_m2": -7.22, "asymmetry": 0.07, "isotope": "14N", "quadrupole_coupling_size_MHz": 3.57, "highest_NQR_line_MHz": 2.74}, "N2": {"Vzz_1e21_V_per_m2": -7.22, "asymmetry": 0.07, "isotope": "14N", "quadrupole_coupling_size_MHz": 3.57, "highest_NQR_line_MHz": 2.74}, "H1": {"Vzz_1e21_V_per_m2": 3.5, "asymmetry": 0.12, "isotope": "2H", "quadrupole_coupling_size_MHz": 0.242, "highest_NQR_line_MHz": 0.189}, "H2": {"Vzz_1e21_V_per_m2": 2.82, "asymmetry": 0.06, "isotope": "2H", "quadrupole_coupling_size_MHz": 0.195, "highest_NQR_line_MHz": 0.149}, "H3": {"Vzz_1e21_V_per_m2": 2.86, "asymmetry": 0.05, "isotope": "2H", "quadrupole_coupling_size_MHz": 0.198, "highest_NQR_line_MHz": 0.151}, "H4": {"Vzz_1e21_V_per_m2": 2.79, "asymmetry": 0.09, "isotope": "2H", "quadrupole_coupling_size_MHz": 0.193, "highest_NQR_line_MHz": 0.149}, "H5": {"Vzz_1e21_V_per_m2": 3.83, "asymmetry": 0.12, "isotope": "2H", "quadrupole_coupling_size_MHz": 0.265, "highest_NQR_line_MHz": 0.207}, "H6": {"Vzz_1e21_V_per_m2": 3.31, "asymmetry": 0.13, "isotope": "2H", "quadrupole_coupling_size_MHz": 0.229, "highest_NQR_line_MHz": 0.179}, "H7": {"Vzz_1e21_V_per_m2": 3.52, "asymmetry": 0.08, "isotope": "2H", "quadrupole_coupling_size_MHz": 0.243, "highest_NQR_line_MHz": 0.187}, "H8": {"Vzz_1e21_V_per_m2": 2.88, "asymmetry": 0.05, "isotope": "2H", "quadrupole_coupling_size_MHz": 0.199, "highest_NQR_line_MHz": 0.152}, "H9": {"Vzz_1e21_V_per_m2": 3.67, "asymmetry": 0.12, "isotope": "2H", "quadrupole_coupling_size_MHz": 0.254, "highest_NQR_line_MHz": 0.198}, "H10": {"Vzz_1e21_V_per_m2": 2.71, "asymmetry": 0.04, "isotope": "2H", "quadrupole_coupling_size_MHz": 0.187, "highest_NQR_line_MHz": 0.142}, "H11": {"Vzz_1e21_V_per_m2": 2.76, "asymmetry": 0.08, "isotope": "2H", "quadrupole_coupling_size_MHz": 0.191, "highest_NQR_line_MHz": 0.147}, "H12": {"Vzz_1e21_V_per_m2": 2.77, "asymmetry": 0.08, "isotope": "2H", "quadrupole_coupling_size_MHz": 0.192, "highest_NQR_line_MHz": 0.147}, "H13": {"Vzz_1e21_V_per_m2": 3.07, "asymmetry": 0.12, "isotope": "2H", "quadrupole_coupling_size_MHz": 0.212, "highest_NQR_line_MHz": 0.166}, "H14": {"Vzz_1e21_V_per_m2": 3.21, "asymmetry": 0.15, "isotope": "2H", "quadrupole_coupling_size_MHz": 0.221, "highest_NQR_line_MHz": 0.174}, "H15": {"Vzz_1e21_V_per_m2": 2.8, "asymmetry": 0.03, "isotope": "2H", "quadrupole_coupling_size_MHz": 0.194, "highest_NQR_line_MHz": 0.147}, "H16": {"Vzz_1e21_V_per_m2": 3.51, "asymmetry": 0.14, "isotope": "2H", "quadrupole_coupling_size_MHz": 0.243, "highest_NQR_line_MHz": 0.19}, "H17": {"Vzz_1e21_V_per_m2": 3.57, "asymmetry": 0.12, "isotope": "2H", "quadrupole_coupling_size_MHz": 0.247, "highest_NQR_line_MHz": 0.193}, "H18": {"Vzz_1e21_V_per_m2": 3.54, "asymmetry": 0.11, "isotope": "2H", "quadrupole_coupling_size_MHz": 0.245, "highest_NQR_line_MHz": 0.191}, "Eu": {"Vzz_1e21_V_per_m2": null}, "C1": {"Vzz_1e21_V_per_m2": 3.27, "asymmetry": 0.78}, "C2": {"Vzz_1e21_V_per_m2": 3.15, "asymmetry": 0.08}, "C3": {"Vzz_1e21_V_per_m2": 3.23, "asymmetry": 0.8}, "C4": {"Vzz_1e21_V_per_m2": 2.39, "asymmetry": 0.89}, "C5": {"Vzz_1e21_V_per_m2": 2.43, "asymmetry": 0.87}, "C6": {"Vzz_1e21_V_per_m2": 4.13, "asymmetry": 0.06}, "C7": {"Vzz_1e21_V_per_m2": 3.12, "asymmetry": 0.07}, "C8": {"Vzz_1e21_V_per_m2": 3.13, "asymmetry": 0.2}, "C9": {"Vzz_1e21_V_per_m2": 3.17, "asymmetry": 0.2}, "C10": {"Vzz_1e21_V_per_m2": 4.1, "asymmetry": 0.03}, "O1": {"Vzz_1e21_V_per_m2": -13.5, "asymmetry": 0.72, "isotope": "17O", "quadrupole_coupling_size_MHz": 8.36, "highest_NQR_line_MHz": 2.31}, "O2": {"Vzz_1e21_V_per_m2": -12.0, "asymmetry": 0.88, "isotope": "17O", "quadrupole_coupling_size_MHz": 7.41, "highest_NQR_line_MHz": 2.0}, "O3": {"Vzz_1e21_V_per_m2": -14.2, "asymmetry": 0.76, "isotope": "17O", "quadrupole_coupling_size_MHz": 8.77, "highest_NQR_line_MHz": 2.41}, "O4": {"Vzz_1e21_V_per_m2": -13.8, "asymmetry": 0.69, "isotope": "17O", "quadrupole_coupling_size_MHz": 8.52, "highest_NQR_line_MHz": 2.37}, "O5": {"Vzz_1e21_V_per_m2": -13.2, "asymmetry": 0.8, "isotope": "17O", "quadrupole_coupling_size_MHz": 8.15, "highest_NQR_line_MHz": 2.23}, "Cl1": {"Vzz_1e21_V_per_m2": -2.81, "asymmetry": 0.43, "Vzz_axis": "at 64° to the line to its nearest atom, an H", "isotope": "35Cl", "quadrupole_coupling_size_MHz": 5.55, "highest_NQR_line_MHz": 2.86}, "Cl2": {"Vzz_1e21_V_per_m2": 2.05, "asymmetry": 0.49, "Vzz_axis": "at 41° to the line to its nearest atom, an H", "isotope": "35Cl", "quadrupole_coupling_size_MHz": 4.05, "highest_NQR_line_MHz": 2.1}, "Cl3": {"Vzz_1e21_V_per_m2": 1.76, "asymmetry": 0.92, "Vzz_axis": "at 62° to the line to its nearest atom, an H", "isotope": "35Cl", "quadrupole_coupling_size_MHz": 3.48, "highest_NQR_line_MHz": 1.97}}}, "structure": {"cell": {"a": 6.882, "b": 10.983, "c": 11.303, "alpha": 89.01, "beta": 86.8, "gamma": 74.96}, "sites": [["N", "2i", 0.1104, 0.0874, 0.1962], ["N", "2i", 0.159, 0.3199, 0.1518], ["H", "2i", 0.029, 0.4579, 0.6139], ["H", "2i", 0.0272, 0.9589, 0.3104], ["H", "2i", 0.1355, 0.7794, 0.1749], ["H", "2i", 0.1409, 0.4999, 0.2084], ["H", "2i", 0.1969, 0.9214, 0.5205], ["H", "2i", 0.25, 0.455, 0.6378], ["H", "2i", 0.2601, 0.1002, 0.5215], ["H", "2i", 0.267, 0.571, 0.0153], ["H", "2i", 0.3011, 0.9021, 0.6388], ["H", "2i", 0.288, 0.8145, 0.9716], ["H", "2i", 0.3133, 0.2029, 0.8789], ["H", "2i", 0.3221, 0.0264, 0.9201], ["H", "2i", 0.3365, 0.0383, 0.3978], ["H", "2i", 0.3556, 0.3255, 0.4662], ["H", "2i", 0.3504, 0.4199, 0.8473], ["H", "2i", 0.4069, 0.3287, 0.3298], ["H", "2i", 0.4049, 0.6758, 0.3986], ["H", "2i", 0.4444, 0.2449, 0.641], ["Eu", "2i", 0.0047, 0.7338, 0.6538], ["C", "2i", 0.0931, 0.9716, 0.2234], ["C", "2i", 0.1548, 0.8704, 0.1464], ["C", "2i", 0.1814, 0.4362, 0.1337], ["C", "2i", 0.1919, 0.1073, 0.0884], ["C", "2i", 0.2093, 0.236, 0.0623], ["C", "2i", 0.2392, 0.8901, 0.0358], ["C", "2i", 0.2514, 0.4758, 0.0263], ["C", "2i", 0.258, 0.0097, 0.0065], ["C", "2i", 0.277, 0.27, 0.951], ["C", "2i", 0.2983, 0.3912, 0.933], ["O", "2i", 0.113, 0.511, 0.6402], ["O", "2i", 0.2126, 0.0806, 0.4456], ["O", "2i", 0.23, 0.8617, 0.5855], ["O", "2i", 0.2961, 0.3292, 0.3885], ["O", "2i", 0.4517, 0.3264, 0.6069], ["Cl", "2i", 0.0827, 0.6999, 0.4081], ["Cl", "2i", 0.3368, 0.6733, 0.7869], ["Cl", "2i", 0.4118, 0.0621, 0.6922]], "relaxed_in": "r²SCAN+rVV10", "starting_structure": "a measured one from the Crystallography Open Database"}, "ground_state": {"method": "r²SCAN+rVV10", "program": "dft", "energy_above_hull_meV_per_atom": 137, "magnetic_order": "ferromagnetic", "kind_of_order_is_decided_in_this_method": false}, "notes_on_the_results": {"notes": ["In 10²¹ V/m², Vzz comes out as −8.38 (asymmetry 0.63) at Eu. That isn't given as a value, since the f shell isn't half full, and this calculation can't be relied on for which of its orbitals are filled.", "By Löwdin's projections, Cl1's p orbital along the axis of Vzz holds 1.90 electrons, and the two across it 1.84 each on average; Cl2's p orbital along the axis of Vzz holds 1.82 electrons, and the two across it 1.87 each on average; Cl3's p orbital along the axis of Vzz holds 1.85 electrons, and the two across it 1.89 each on average. These counts move charge from anions to cations, so they compare only between sites with like neighbours, and to about 0.03 electron. In our tests an imbalance of under 0.2 electron followed the gradient poorly.", "Where the asymmetry is near 1, Vzz's sign and axis say little.", "The remaining notes are on the crystal's structure and ground state.", "Its Eu has a moment of about 6 μB, which marks it as trivalent, or nearly so. The real trivalent ion has no moment in its ground state, since its orbital moment, which is left out here, cancels its spin. r²SCAN+rVV10 also puts its one empty majority-spin 4f level at or just above the Fermi level, which closes any real gap or makes it far too narrow.", "The magnetic order is undecided, since the lowest states are too close to rank with confidence."]}, "run_times": {"this_property": ["r²SCAN+rVV10 single point with electric field gradients (78 atoms, 60 k-points, spin-polarised): 2.7 min on 16 vCPUs (AMD EPYC).", "r²SCAN+rVV10 single point (78 atoms, 60 k-points, spin-polarised): 10 min on 16 vCPUs (Intel Xeon).", "Together these used 3.4 vCPU-hours."]}}